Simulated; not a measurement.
{"formula": "Tl3Ac2BiS6", "space_group": "C2/m", "property": "spin–orbit splittings at the band edges", "method": {"name": "r²SCAN with spin–orbit coupling", "program": "dft", "known_error": "In our tests on 11 semiconductors with no atom heavier than tellurium, r²SCAN's split-off energies were typically 5% under the measured ones (in Carrier and Wei, arXiv:cond-mat/0403409), while its gaps are usually too narrow, and its spin splittings have had only one test against measurement (Sakano et al., arXiv:1205.3005)."}, "notes": ["The bands, and so the gap, were made self-consistent with spin–orbit coupling, with no atom moved.", "The crystal has an inversion, which with time reversal keeps every level twofold, so no band's spins are split.", "Coordinates of k are in the reciprocal axes of the conventional cell.", "The remaining notes are on the crystal's structure and ground state.", "Without spin–orbit coupling, the gap in r²SCAN+rVV10 of a compound of Pb, Bi or Po can be far wider than the real one, as it is in PbTe and Bi₂Te₃.", "With spin–orbit coupling a gap in r²SCAN+rVV10 is usually too narrow, so it needn't be nearer the real one than the gap without."], "values": {"r²SCAN_gap_without_the_coupling_eV": 1.67, "r²SCAN_gap_with_the_coupling_eV": 1.25, "valence_top_at": "zone-boundary point k = (0, 0, 0.5)", "conduction_bottom_at": "zone-boundary point k = (0, 1, 0)", "valence_spin_splitting_meV": 0, "valence_spin_splitting_coefficient_α_eV_Å": 0, "conduction_spin_splitting_meV": 0, "conduction_spin_splitting_coefficient_α_eV_Å": 0}, "structure": {"cell": {"a": 7.461, "b": 12.905, "c": 7.741, "beta": 108.7}, "sites": [["Tl", "2a", 0, 0, 0], ["Tl", "4g", 0, 0.3324, 0], ["Bi", "2d", 0, 0.5, 0.5], ["Ac", "4h", 0, 0.1666, 0.5], ["S", "4i", 0.2518, 0, 0.7175], ["S", "8j", 0.2311, 0.3398, 0.7122]], "relaxed_in": "r²SCAN+rVV10", "starting_structure": "a calculated one from the Alexandria database"}, "ground_state": {"method": "r²SCAN+rVV10", "program": "dft", "energy_above_hull_meV_per_atom": 40, "magnetic_order": "none"}, "notes_on_the_results": {"notes": ["Without the coupling, the conduction edge at the zone-boundary point k = (0, 1, 0) has three levels within 967 meV. With it, the second pair of levels there lies 1.05 eV higher than the first, and the third 1.58 eV higher. The closest fit to one threefold level has a split-off energy of 1.03 eV. That doesn't count as a value, since they may be unrelated f levels of Ac.", "Without the coupling, the valence edge isn't a threefold level that lies clear of the other bands, so it gets no split-off energy."]}, "run_times": {"this_property": ["r²SCAN single point, 2 runs (12 atoms): 11 s (3×3×3 k-mesh) and 50 s (5×5×5 k-mesh) on 4 vCPUs (Intel Xeon).", "r²SCAN single point with band energies (12 atoms, 3×3×3 k-mesh, bands at 70 k-points): 8 s on 16 vCPUs (AMD EPYC).", "r²SCAN single point with band energies, 2 runs (12 atoms, 3×3×3 k-mesh): 18 s (bands at 15 k-points) and 33 s (bands at 29 k-points) on 4 vCPUs (Intel Xeon).", "r²SCAN+SOC single point with band energies (12 atoms, 3×3×3 k-mesh, with a search for the band edges over many further k-points): 5.2 min on 16 vCPUs (Intel Xeon).", "Together these used 92 vCPU-minutes."]}}